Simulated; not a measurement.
{"formula": "HgAu2F8", "space_group": "P4/mcc", "property": "effective masses", "method": {"name": "r²SCAN without spin–orbit coupling or phonons, as the bare bands' conductivity masses, averaged over each edge's carriers at 300 K", "program": "The DFT code and BoltzTraP2 26.3.1"}, "notes": ["A carrier's mass is the harmonic mean over directions.", "The distance to the next band is the least at one k-point, among the states within 0.1 eV of the edge.", "Spin–orbit coupling on its heavy atoms can change the masses markedly.", "Spin–orbit coupling splits a degenerate valence top, and can make the holes' density-of-states mass lighter.", "The remaining notes are on the crystal's structure and ground state.", "In our tests on compounds of Rh, Ir, Pd, Pt or Au with oxygen or a halogen, the gap in r²SCAN was typically 30 to 50% narrower than HSE06's, which may itself be too wide.", "With spin–orbit coupling a gap in r²SCAN is usually too narrow, so it needn't be nearer the real one than the gap without."], "caution": "Some of these results are doubtful; see the notes after them.", "values": {"electron_mass_mₑ": 1.4, "electron_masses_by_direction_mₑ": {"in the ab plane": 2.0, "along c": 0.85}, "electron_density_of_states_mass_mₑ": 1.4, "effective_density_of_conduction_states_at_300_K_per_cm3": 4.3e+19, "conduction_bottom_at": "M", "distance_to_the_next_conduction_band_eV": 0.62, "hole_mass_mₑ": 3.5, "hole_masses_by_direction_mₑ": {"in the ab plane": 3.1, "along c": 4.8}, "hole_density_of_states_mass_mₑ": 6.7, "effective_density_of_valence_states_at_300_K_per_cm3": 4.4e+20, "valence_top_at": "M", "distance_to_the_next_valence_band_eV": 0.0}, "structure": {"cell": {"a": 5.786, "c": 10.452}, "sites": [["Hg", "2a", 0, 0, 0.25], ["Au", "4e", 0, 0.5, 0], ["F", "16n", 0.152, 0.3131, 0.1286]], "relaxed_in": "r²SCAN", "starting_structure": "a measured one from the Crystallography Open Database"}, "ground_state": {"method": "r²SCAN", "program": "dft", "energy_above_hull_meV_per_atom": 0, "magnetic_order": "none"}, "notes_on_the_results": {"notes": ["Two bands meet at the valence top.", "The remaining notes are on the crystal's structure and ground state.", "Learned potentials relaxed some other structures of this formula and put them higher, and DFT didn't calculate them, so one may still be lower."], "on_the_method": {"known_error": "We have no test on bands as narrow as its holes', whose masses depend strongly on the functional, and whose real carriers often hop as small polarons."}}, "run_times": {"this_property": ["r²SCAN single point with band energies, 2 runs (22 atoms, 36 k-points): 15 s (bands at 13 k-points) and 17 s (bands at 24 k-points) on 4 vCPUs (AMD EPYC).", "r²SCAN single point with band energies, 4 runs (22 atoms, 36 k-points): from 15 s (bands at 159 k-points) to 30 s (bands at 320 k-points) on 16 vCPUs (AMD EPYC), summing to 90 s.", "BoltzTraP2, band interpolation and Boltzmann transport (22 atoms, 12 bands, 301 irreducible k-points): 9 s on 4 vCPUs (AMD EPYC).", "Together these used 27 vCPU-minutes."]}}